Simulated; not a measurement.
{"formula": "NaP3O8", "space_group": "C2/m", "property": "band gap", "method": {"name": "HSE06, without phonons or spin–orbit coupling, but for the values that name the coupling", "program": "dft"}, "notes": ["Coordinates of k are in the reciprocal axes of the conventional cell."], "values": {"band_gap_eV": 6.66, "gap_type": "indirect", "valence_top_at": "zone-boundary point k = (1, 0, 0)", "conduction_bottom_at": "Γ", "least_direct_gap_eV": 6.73, "least_direct_gap_at": "zone-boundary point k = (1, 0, 0)", "band_gap_with_spin_orbit_eV": 6.66}, "structure": {"cell": {"a": 7.53, "b": 4.87, "c": 7.235, "beta": 92.34}, "sites": [["Na", "2a", 0, 0, 0], ["P", "2c", 0, 0, 0.5], ["P", "4i", 0.3594, 0, 0.7023], ["O", "4i", 0.2187, 0, 0.5393], ["O", "4i", 0.298, 0, 0.8922], ["O", "8j", 0.0204, 0.2427, 0.3317]], "relaxed_in": "r²SCAN", "starting_structure": "a calculated one from the Open Quantum Materials Database"}, "ground_state": {"method": "r²SCAN", "program": "dft", "energy_above_hull_meV_per_atom": 40, "band_gap_eV": 5.45, "magnetic_order": "none"}, "notes_on_the_results": {"notes": ["Spin–orbit coupling doesn't change the gap in r²SCAN on this structure, and so is taken not to change HSE06's."], "on_the_method": {"known_error": "In our tests on 19 crystals other than halides to which it gave over 6 eV, HSE06 missed the measured gap, mostly an edge of absorption, by 0.65 eV on average, and was usually too narrow."}}, "run_times": {"this_property": ["HSE06 single point with band energies (12 atoms, 48 k-points, bands at 3 k-points): 5 s on 16 vCPUs (AMD EPYC).", "r²SCAN+SOC single point with band energies (12 atoms, 75 k-points, with a search for the band edges over many further k-points): 13 s on 16 vCPUs (Intel Xeon).", "Together these used 4.8 vCPU-minutes.", "Of these, the runs added for a study of the band edges with spin–orbit coupling (methods run: r²SCAN+SOC) used 3.5 vCPU-minutes.", "A calculation may also rest on runs that weren't added for it."]}}